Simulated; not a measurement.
{"formula": "Ca3Pt3In", "space_group": "Cmcm", "property": "optical response and colour of a metal", "method": {"name": "r²SCAN", "program": "dft", "known_error": "In our tests on 21 metals, its reflectance near 633 nm missed the measured one by 4 percentage points in the median, but by 19 to 28 in copper, TiN and AuAl₂, and in an earlier test by 38 in VN."}, "notes": ["The spectrum is that of independent particles, without local fields or spin–orbit coupling. The free electrons' damping isn't calculated, but taken as 0.1 eV. The transitions between bands are smeared by 0.1 eV, and their lifetimes, which would smooth peaks and dips, are left out.", "A reflectance is a flat surface's at normal incidence, and the colour is that of its mirror reflection in daylight. They and ε are means over polarisations. The film is free-standing and has that mean ε, and the sunlight is AM1.5G. The sphere is far smaller than the wavelength, and a value for a range is a mean over photon energy. The dip is the lowest clear local minimum from 390 to 750 nm, and its place is only rough.", "The lowest plasmon is taken as the first energy at which ε₁ rises through zero with an ε₂ under 2, or under 5 if that zero is sharp. The strongest peak of energy loss can lie far higher. Over 8 eV ε₁ often grazes zero, so the plasmon can be many eV wide, and another zero could have counted. Its energy hasn't been tested against measurement."], "values": {"unscreened_plasma_energy_of_free_electrons_eV": 3.66, "least_unscreened_plasma_energy_over_polarisations_eV": 2.81, "polarisation_of_plasmon_and_onset": "along a", "lowest_plasmon_eV": 11.31, "interband_onset_eV": null, "reflectance_percent": {"450 nm": 41, "550 nm": 46, "633 nm": 51, "650 nm": 52}, "permittivity_at_633_nm": {"ε1": -3.3, "ε2": 10}, "dip_in_reflectance": {"wavelength_nm": 490, "reflectance_percent": 38}, "interband_ε2": {"0.5 eV": 63, "0.75 eV": 41, "1 eV": 35, "1.25 eV": 23, "1.5 eV": 14, "2 eV": 10, "3 eV": 7.9, "5 eV": 5.9}, "plasmonic_quality_−ε1/ε2_at_633_nm": 0.32, "colour_CIELAB": {"L*": 74, "a*": 6, "b*": 6, "C*": 9}, "sunlight_absorbed_by_an_opaque_piece_percent": 42, "daylight_through_a_10_nm_film_percent": 44, "width_of_hyperbolic_range_eV": 0.0, "absorption_of_a_small_sphere_in_water_um2_per_um3": {"400 to 700 nm": 27, "700 to 1350 nm": 6.8}, "mean_interband_ε2_from_800_to_2500_nm": 33}, "structure": {"cell": {"a": 4.392, "b": 10.428, "c": 14.028}, "sites": [["Ca", "4c", 0, 0.0142, 0.25], ["Ca", "8f", 0, 0.2956, 0.1073], ["Pt", "4c", 0, 0.7226, 0.25], ["Pt", "8f", 0, 0.4109, 0.5905], ["In", "4a", 0, 0, 0]], "relaxed_in": "r²SCAN", "starting_structure": "a calculated one from the Alexandria database"}, "ground_state": {"method": "r²SCAN", "program": "dft", "energy_above_hull_meV_per_atom": 29, "magnetic_order": "none"}, "notes_on_the_results": {"notes": ["The free electrons' plasma energy is 3.66 eV (4.7 along a, 2.8 along b and 3.2 along c). The plasmon is given for light polarised along a, where the crystal conducts best. That polarisation's ε₁ first rises through zero at 2.45 eV, but with an ε₂ of 5.1 that is too damped to count as a plasmon. The lowest zero that is sharp, or has little loss, is the plasmon at 11.31 eV.", "For light polarised along a, the ε₂ of the transitions between bands is already over 1 at 0.3 eV, the lowest energy that is looked at, so no onset is given. A clear window, in which it stays under 1 just above the plasmon, is looked for only where the plasmon lies under 5 eV.", "At 633 nm, by axis, ε is −5.5 + 8.4i along a, −1.2 + 8.9i along b and −3.2 + 13i along c. Depending on the polarisation, it reflects 57% along a, 43% along b and 53% along c, a contrast of 14 points.", "Between 0.5 and 5 eV, a small sphere of it in water absorbs with its most prominent peak at 2.30 eV, where its cross-section for each volume is 30 μm² per μm³ and ε is −2.3 + 5.4i for the polarisation that absorbs most. By 5 eV that cross-section has risen further, to 73. The sphere's plasmon needs ε₁ near −3.5 and a small ε₂.", "From 2.16 eV to 5.08 eV, ε₁ is negative for one polarisation and positive for another, and that is the widest of several such stretches. But to count as hyperbolic it has to be larger in size than ε₂ in both, and no such range is 0.05 eV wide. Within that stretch it comes nearest at 2.75 eV, where ε is 2.3 + 9.0i along a, 1.5 + 9.6i along b and −2.6 + 10i along c."]}, "run_times": {"this_property": ["r²SCAN single point with independent-particle optics (14 atoms, 225 k-points, 249 bands, k·p interpolation between the k-points): 4.0 min on 4 vCPUs (AMD EPYC)."]}}